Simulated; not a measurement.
{"formula": "Cs4Y3NpSe8", "space_group": "R-3m", "property": "relaxed structure and formation energy", "method": {"name": "r²SCAN+rVV10", "program": "dft", "known_error": "On compounds of Pa to Cm in our tests, with or without rVV10, it missed over 50 measured formation enthalpies by 0.07 to 0.08 eV per atom and 147 volumes by 2.2% on average."}, "notes": ["A learned potential took the relaxation's first steps, and DFT finished it. No distortion of lower symmetry was looked for, except any that an order of spins or orbitals brings, so the crystal may be unstable against one.", "The values with spin–orbit coupling rest on a further run, with no atom moved and the spins started along c. All the others leave it out. With Pa to Cm we haven't tested the coupling's effect on the formation energy against measurement, and it can differ much between functionals and between programs.", "The hull is built from a list of measured and predicted phases of these elements, in the same method. Most of those were relaxed by a learned potential and then loosely by DFT, which in a few left the potential's cell as it was.", "In our tests the cohesive energies of 22 transition metals missed by 0.4 eV per atom on average, and a compound carries its elements' errors in proportion.", "In our tests the cohesive energies of Th to Cm missed by up to 1 eV per atom.", "A label such as Cs1 counts that element's sites, in the structure's order.", "The formation energy is relative to bcc Cs, hcp Y (ferromagnetic in r²SCAN+rVV10, unlike the real metal; the moments lower that metal by about 40 meV per Y atom), α-Np and trigonal Se.", "Our list of phases has no other structure of this formula, so none was compared.", "A partly filled 5f shell has several states in r²SCAN, and a calculation can end in one that is up to 0.1 eV per atom above the lowest, with another gap and another ranking of the magnetic orders.", "The moments on neptunium are the spins alone, without the orbital moment, which opposes the spin and is usually as large or larger. The real moments on neptunium, and their order, may be quite different, or they may vanish.", "Neptunium has no stable isotope, so this crystal is radioactive.", "With spin–orbit coupling a gap in r²SCAN+rVV10 is usually too narrow, so it needn't be nearer the real one than the gap without.", "r²SCAN+rVV10 can choose the wrong magnetic order, or give one to a crystal that really has none."], "caution": "Some of these results are doubtful; see the notes after them.", "structure": {"cell": {"a": 8.494, "c": 24.954}, "sites": [["Cs", "3a", 0, 0, 0], ["Cs", "9e", 0.5, 0, 0], ["Y", "9d", 0.5, 0, 0.5], ["Np", "3b", 0, 0, 0.5], ["Se", "6c", 0, 0, 0.2288], ["Se", "18h", 0.1637, 0.8363, 0.1039]], "relaxed_in": "r²SCAN+rVV10", "before_relaxation": {"source": "a calculated one from the Alexandria database", "space_group": "R-3m", "cell": {"a": 8.594, "c": 25.097}, "sites": [["Cs", "3a", 0, 0, 0], ["Cs", "9e", 0.5, 0, 0], ["Y", "9d", 0.5, 0, 0.5], ["Np", "3b", 0, 0, 0.5], ["Se", "6c", 0, 0, 0.2286], ["Se", "18h", 0.1648, 0.8352, 0.1048]]}}, "values": {"formation_energy_eV_per_atom": -1.982, "energy_above_hull_meV_per_atom": 3, "cohesive_energy_eV_per_atom": 4.65, "band_gap_eV": 0.87, "density_g_per_cm3": 5.33, "volume_Å3_per_atom": 32.49, "magnetic_order": "ferromagnetic", "kind_of_order_is_decided_in_this_method": false, "net_moment_μB_per_formula_unit": 4.0, "formation_energy_with_spin_orbit_eV_per_atom": -1.968, "band_gap_with_spin_orbit_eV": 0.57, "dimensions_of_bonding": 3, "is_polar": false, "nearest_neighbours_Å": {"Y–Se": 2.89, "Np–Se": 2.95, "Cs–Se": 3.54}, "neighbours": {"Cs1": "6 Se at 3.54 Å", "Cs2": "6 Se at 3.58 Å", "Y": "6 Se (4 at 2.89 and 2 at 2.90 Å) [YSe₆ octahedron, angles 86 to 94°]", "Np": "6 Se at 2.95 Å [NpSe₆ octahedron, angles 86 to 94°]", "Se1": "3 Y at 2.90 Å and 3 Cs at 3.58 Å", "Se2": "2 Y at 2.89 Å, 1 Np at 2.95 Å and 3 Cs (1 at 3.54 and 2 at 3.58 Å)"}, "lowest_mixture_of_other_formulas": [{"formula": "CsYSe2", "space_group": "R-3m", "share_of_atoms": 0.75, "formation_energy_eV_per_atom": -2.045, "structure_is_by_analogy": true}, {"formula": "CsNpSe2", "space_group": "P6_3/mmc", "share_of_atoms": 0.25, "formation_energy_eV_per_atom": -1.803, "structure_is_from": "Alexandria"}], "energy_above_that_mixture_meV_per_atom": 3}, "notes_on_the_results": {"notes": ["Through its 6 Se, Y shares edges with 4 Y and 2 Np. Through its 6 Se, Np shares edges with 6 Y. That count leaves out Cs.", "The magnetic order is undecided, since the lowest states are too close to rank with confidence.", "The gap depends on the order: in r²SCAN+rVV10 and on the same k-points, another state, with opposed spins and no net moment, has a gap that is 0.09 eV wider.", "Whether the band gap is direct is left open, since the calculated cell is nearly 4 copies of a smaller one, whose bands it folds together. r²SCAN puts the filled 5f levels of neptunium too high and the empty ones too low, so the real gap may be much wider than r²SCAN's."]}, "run_times": {"relaxation_and_ground_state": ["The learned potential PET-OMat, first guess at the structure, which DFT may not use (16 atoms): 10 s on 4 vCPUs (AMD EPYC).", "r²SCAN+rVV10 single point (16 atoms, 25 k-points, spin-polarised): 2.2 min on 4 vCPUs (Intel Xeon).", "r²SCAN+rVV10 single point, 21 runs (spin-polarised): from 22 s (16 atoms, 50 k-points, light settings) to 14 min (32 atoms, 48 k-points) on 16 vCPUs (Intel Xeon), summing to 66 min.", "r²SCAN+rVV10 relaxation, 3 runs (spin-polarised): from 4.0 min (16 atoms, 108 k-points, 5 steps) to 8.3 min (32 atoms, 24 k-points, 4 steps) on 16 vCPUs (Intel Xeon), summing to 20 min.", "r²SCAN+rVV10 relaxation (32 atoms, 24 k-points, spin-polarised, 4 steps): 13 min on 32 vCPUs (Intel Xeon).", "r²SCAN+rVV10 single point with band energies, 3 runs (16 atoms, spin-polarised): from 1.8 min (84 k-points, bands at 5 k-points) to 3.4 min (84 k-points, bands at 102 k-points) on 16 vCPUs (Intel Xeon), summing to 7.4 min.", "r²SCAN+rVV10+SOC single point with band energies, 2 runs (16 atoms, 24 k-points): 24 min (bands at 14 k-points) and 54 min (with a search for the band edges over many further k-points) on 16 vCPUs (Intel Xeon).", "Together these used 53 vCPU-hours."]}}